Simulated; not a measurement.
{"defect": "a vacancy of O", "place": "5.8 Å into the amorphous SiO₂ from interface 1, β-Ga₂O₃(010) under amorphous SiO₂", "stack": "amorphous SiO₂ on β-Ga₂O₃(010)", "series": ["the O vacancy in a stack of amorphous SiO₂ on β-Ga₂O₃(010), by its depth at interface 1, β-Ga₂O₃(010) under amorphous SiO₂"], "model": "The clean cell has 280 atoms and is 12.2 × 11.6 Å in the plane. It repeats 12 Å of β-Ga₂O₃ and 13 Å of amorphous SiO₂, with no vacuum. The periodic stack has 12 Å of β-Ga₂O₃(010), at its own lattice, and 13 Å of amorphous SiO₂, with two abrupt interfaces and no hydrogen. The glass was melted and quenched between the crystal's faces, with springs to keep the crystal whole, on the learned potential NEP89, and then annealed on the learned potential PET-MAD, while a restraint kept the layers from polarising along the normal. This one was chosen from 10 that r²SCAN relaxed, by their energies, gaps, built-in fields and odd coordinations. r²SCAN aged it by keeping whichever of 350 local disturbances lowered it, and relaxed its atoms and its period. In r²SCAN the clean stack has filled states on the interfaces' O up to 0.9 eV over the crystal's valence edge, which can take a hole from a defect. It is one model of many possible local structures.", "method": "Plane-wave PAW DFT in our DFT code, with waves that fade out about a cutoff of 510 eV and end at 561, the one k-point (¼, ¼, ¼) and 0.01 eV of Gaussian smearing. The meta-GGA r²SCAN and the screened hybrid HSE06 each relaxed all the atoms, at a fixed lattice. The learned potential PET-MAD, which knows no charge, relaxed 48 starts near this site and proposed 16 forms. Rough neutral single points, and then the relaxed states' orbitals, suggested which charges could be stable with the Fermi level between about -0.3 and 5.8 eV on HSE06's scale below. No charge past ±4 was tried, nor past ±2 in a cell that differs from the clean one only by an O atom or an added H. r²SCAN relaxed the likeliest forms, and some that were built by rule, with the charge +2, +1 or 0. In each charge that it held, it also relaxed any new form among the lowest two that another learned potential found from those forms and 32 or more distortions. That search had two rounds, whose starts and forms are counted together, repeats included. The second had more and other distortions, and handed up to twice as many forms to r²SCAN. HSE06 relaxed the lowest of them and further starts, with the charge +2, +1 or 0. Each charge's lowest state was then solved again, in every functional, with a free spin and a search for lower electronic states. A charge counts only if it stays at the defect. Its periodic images are removed by this study's own solution of Komsa and Pasquarello's model, with a Gaussian charge and a fitted dipole between layers of calculated permittivity, lined up at the far atoms. As a check, HSE06 relaxed each state again in a cell of twice the area, without that search. A layer's band edges are calculated apart, in the same functional on a k-mesh, and lined up by the potential at its inner atoms. They are the bulk material's, and lack a thin layer's confinement, though a monolayer's are those of the lone sheet. A crystal's have r²SCAN's shift from spin–orbit coupling, which nothing else has, and a glass's lie in the tails of its bands. No energy has vibrations or temperature.", "known_errors": "Against 10 measured levels of dangling bonds at Si and SiC under SiO₂, HSE06 was 0.58 eV off on average (28% of the gap). That failed our check, as it did no better between like cases than predicting no change. On Si its +1/0 levels were on average 0.31 eV too low (28%), and its 0/−1 levels 0.13 eV too high (12%). On SiC those of a C adatom over a second-layer C, which may not be the measured centre, were 2.01 eV too high (62%). Against 46 measured levels of main-group defects in bulk crystals, placed in the middle of such stacks' channels, HSE06 gave a value for 43, and was 0.13 eV off on average (7% of the gap). That missed our marks, but beat predicting no change between like cases. Against 24 measured levels of transition metals placed likewise, HSE06 was 0.18 eV off on average (13% of the gap). That passed our check. Against 9 measured levels in insulators, which are less surely assigned, HSE06 gave a value for 7, and was 0.54 eV off on average (8% of the insulator's calculated gap), mostly too low. That missed our marks, but beat predicting no change between like cases. Against 36 measured valence offsets at insulators, HSE06 was 0.73 eV off on average (36% of their size), mostly too low. That missed our marks, but beat predicting no change between like cases. HSE06's isotropic hyperfine couplings were a median of 22% from 9 measured ones. That missed our marks, but beat predicting no change between like cases. This stack's HSE06 barrier for holes from β-Ga₂O₃ into amorphous SiO₂, as a mean over its interfaces, is 0.86 eV (86%) under the median of 3 laboratories' measurements, which span 0.8 eV. A 4×4 k-mesh moved r²SCAN's formation energies of seven defects by up to 0.03 eV (about 1%) in a stack on Si that is 12 Å wide, and a Si vacancy's by 0.18 eV (about 5%) in one of 11 Å. The search for forms had one round unless the method says two, and it can miss a lower one, above all in a glass. After one round, a harder search put some charge over 0.1 eV lower in r²SCAN in 18 of 70 random defects, by 0.55 eV on average (19% of those formation energies) and up to 1.3. After two, a third round did so in 8 of 50 others, by 0.47 eV on average (23% of those formation energies) and up to 1.0. A state with fewer than two unpaired electrons had our DFT code's light search for lower electronic states, and its standard one lowered none of 180 such states. In 139 defects, VASP's r²SCAN levels on the same structures differed by 0.02 eV on average (0.8% of the first layer's HSE06 gap).", "notes": ["In HSE06's charge +2 the stack has rebonded well beyond the defect, and an atom over 5 Å away has moved by over 1 Å. Its energy and levels include that rearrangement.", "A cell of twice the area moves HSE06's energy of charge +2 by +0.35 eV, so the values aren't converged to better than that.", "The defect may have further levels in its own layer's wider gap, since a charge whose orbital lies in the bands of β-Ga₂O₃ can't be kept on it here."], "conventions": "Edges, levels and orbitals count from each functional's own valence edge of β-Ga₂O₃, where that layer comes nearest to the defect. A formation energy has the Fermi level there, and exchanges atoms with O₂ molecules. Atoms keep their numbers in the clean stack. The near atoms' places count from the defect's centre, with z across the layers. Each is at its periodic image nearest that, so a bond may cross the cell's edge. An IAO charge is an atom's charge in our DFT code's intrinsic atomic orbitals. A distortion includes any shift of whole layers against each other, which so small a cell can exaggerate.", "the_site_in_the_clean_stack_in_HSE06": {"atoms": [{"atom": "O247", "bonds_angstrom": ["Si 1.615", "Si 1.621"], "bond_angles_degrees": [128.6], "iao_charge": -0.92}], "distances_between_its_neighbours_angstrom": [2.92]}, "band_edges_eV": {"HSE06": {"β-Ga₂O₃": {"valence": 0.0, "conduction": 4.19}, "amorphous SiO₂": {"valence": -0.29, "conduction": 7.19}}, "HISS": {"β-Ga₂O₃": {"valence": 0.0, "conduction": 5.35}, "amorphous SiO₂": {"valence": -0.3, "conduction": 8.24}}, "TASK": {"β-Ga₂O₃": {"valence": 0.0, "conduction": 4.22}, "amorphous SiO₂": {"valence": -0.36, "conduction": 8.14}}, "r²SCAN": {"β-Ga₂O₃": {"valence": 0.0, "conduction": 3.02}, "amorphous SiO₂": {"valence": -0.29, "conduction": 6.07}}, "G₀W₀ from HSE06, in the bulk crystal, on HSE06's scale, with no like correction to the defect's levels": {"known_error": "G₀W₀'s edges aren't shown to be better than the hybrids'. It has no vertex terms or vibrations, its gap of Si is 1.41 eV, or 26% over the 1.12 measured at room temperature, and a start from r²SCAN made seven crystals' gaps 6 to 15% narrower.", "β-Ga₂O₃": {"valence": -1.09, "conduction": 4.38}}}, "lowest held charges as the Fermi level rises through the gap of β-Ga₂O₃": {"HSE06": ["+2", "0"], "HISS": ["+2", "0"], "TASK": ["+2", "0"], "r²SCAN": ["+2", "0"]}, "charge_transition_levels": [{"charges": "+2/+1", "eV": {"HSE06": 3.11, "HISS": 3.65, "TASK": 2.22, "r²SCAN": 2.3}, "against β-Ga₂O₃": {"in the gap": ["HSE06", "HISS", "TASK", "r²SCAN"]}, "in_HSE06": {"both_charges_can_be_the_lowest": false, "mass_weighted_distortion_angstrom_root_u": 22.1, "note": "The two charges differ in their bonds, so the distortion and any relaxation energy include that rebonding, which may have a barrier.", "from the edges of β-Ga₂O₃, eV": {"over_valence": 3.11, "under_conduction": 1.09}, "from the edges of amorphous SiO₂, eV": {"over_valence": 3.39, "under_conduction": 4.08}, "at the fixed atoms of charge +1": {"vertical_level_eV": 0.66, "relaxation_energy_eV": 2.45}, "eV in a cell of twice the area": 2.79}}, {"charges": "+2/0", "eV": {"HSE06": 2.42, "HISS": 3.06, "TASK": 1.7, "r²SCAN": 1.62}, "against β-Ga₂O₃": {"in the gap": ["HSE06", "HISS", "TASK", "r²SCAN"]}, "in_HSE06": {"both_charges_can_be_the_lowest": true, "mass_weighted_distortion_angstrom_root_u": 24.6, "note": "The two charges differ in their bonds, so the distortion and any relaxation energy include that rebonding, which may have a barrier.", "from the edges of β-Ga₂O₃, eV": {"over_valence": 2.42, "under_conduction": 1.77}, "from the edges of amorphous SiO₂, eV": {"over_valence": 2.71, "under_conduction": 4.76}, "eV in a cell of twice the area": 2.23}}, {"charges": "+1/0", "eV": {"HSE06": 1.74, "HISS": 2.47, "TASK": 1.18, "r²SCAN": 0.94}, "against β-Ga₂O₃": {"in the gap": ["HSE06", "HISS", "TASK", "r²SCAN"]}, "in_HSE06": {"both_charges_can_be_the_lowest": false, "mass_weighted_distortion_angstrom_root_u": 9.8, "note": "The two charges differ in their bonds, so the distortion and any relaxation energy include that rebonding, which may have a barrier.", "from the edges of β-Ga₂O₃, eV": {"over_valence": 1.74, "under_conduction": 2.45}, "from the edges of amorphous SiO₂, eV": {"over_valence": 2.03, "under_conduction": 5.45}, "eV in a cell of twice the area": 1.68}}], "U = E(q+1) + E(q−1) − 2E(q), in eV, by q": {"+1": {"HSE06": -1.37, "HISS": -1.18, "TASK": -1.04, "r²SCAN": -1.37}}, "charge_states": [{"charge": "+2", "formation_energy_eV": {"HSE06": 0.57, "HISS": -0.22, "r²SCAN": 2.36}, "in_HSE06": {"net_spin_moment_mu_B": 0, "atoms": [{"atom": "Si166", "bonds_angstrom": {"O232": 1.59, "O218": 1.595, "O208": 1.596, "O147": 1.849}, "bond_angles_degrees": [104.9, 106.3, 109.0, 110.4, 111.1, 115.0], "iao_charge": 1.83, "iao_charge_in_the_clean_stack": 1.83}, {"atom": "Si179", "bonds_angstrom": {"O211": 1.599, "O243": 1.605, "O269": 1.631, "O214": 1.665}, "bond_angles_degrees": [97.9, 101.1, 104.8, 112.6, 117.1, 123.4], "iao_charge": 1.85, "iao_charge_in_the_clean_stack": 1.83}, {"atom": "Ga59", "bonds_angstrom": {"O125": 1.833, "O258": 1.86, "O137": 1.881, "O156": 1.918}, "bond_angles_degrees": [85.2, 91.4, 104.2, 110.1, 124.6, 140.2], "iao_charge": 1.19, "iao_charge_in_the_clean_stack": 1.16}, {"atom": "O126", "bonds_angstrom": {"Ga45": 1.867, "Ga61": 1.895, "Ga52": 1.922}, "bond_angles_degrees": [108.8, 118.4, 132.2], "iao_charge": -0.77, "iao_charge_in_the_clean_stack": -0.78}, {"atom": "Ga61", "bonds_angstrom": {"O156": 1.764, "O146": 1.785, "O126": 1.895}, "bond_angles_degrees": [94.3, 103.5, 146.5], "iao_charge": 1.18, "iao_charge_in_the_clean_stack": 1.19}, {"atom": "O157", "bonds_angstrom": {"Si162": 1.667, "Si178": 1.692}, "bond_angles_degrees": [119.9], "iao_charge": -0.86, "iao_charge_in_the_clean_stack": -0.83}, {"atom": "O270", "bonds_angstrom": {"Si192": 1.625, "Ga62": 1.845}, "bond_angles_degrees": [124.0], "iao_charge": -0.88, "iao_charge_in_the_clean_stack": -0.83}, {"atom": "Si167", "bonds_angstrom": {"O262": 1.587, "O214": 1.608, "O259": 1.62, "O206": 1.797}, "bond_angles_degrees": [86.6, 103.9, 108.2, 111.0, 119.4, 121.1], "iao_charge": 1.83, "iao_charge_in_the_clean_stack": 1.83}], "distances_across_the_defect_angstrom": {"Si166–Si179": 5.07}, "new_bonds_angstrom": {"Ga61–O126": 1.89, "O147–Si166": 1.85, "Si167–O206": 1.8, "Si179–O269": 1.63}, "broken_bonds_angstrom": {"Ga59–O126": 3.08, "Ga61–O157": 2.31, "Ga61–O270": 2.63, "Si167–O269": 2.74}, "largest_move_of_a_host_atom_angstrom": {"within 5 Å": 1.63, "beyond": 1.47}, "included_correction_for_periodic_images_eV": 0.66, "near_atoms_angstrom": {"O243": [0.67, -0.4, 2.35], "O232": [-0.73, 2.54, -0.47], "Si179": [1.61, 0.84, 1.98], "O214": [2.65, 0.86, 0.68], "O211": [0.79, 2.19, 1.74], "O213": [-2.31, 1.23, 1.47], "O277": [-2.89, -1.06, 0.17], "O218": [-0.89, 1.2, -2.71], "Si166": [-1.69, 2.09, -1.66], "Si177": [-3.17, 0.5, 0.33], "Si199": [-0.09, 3.22, 0.87], "O208": [-2.93, 1.25, -1.1], "O272": [-0.1, -3.17, -1.57], "O264": [-1.52, -2.96, 1.33], "Si176": [0.04, -0.85, 3.82], "Si178": [0.3, 1.49, -3.8], "Si171": [1.07, -3.97, -0.83], "O269": [2.74, 0.87, 3.16], "Si167": [4.01, 1.68, 0.88], "O147": [-2.13, 3.63, -2.58], "O262": [3.96, 3.17, 1.43], "O259": [5.12, 1.24, -0.23], "O157": [-0.39, 2.87, -4.5], "O206": [5.02, 0.81, 2.08], "Si162": [-0.72, 4.2, -3.56], "O146": [-1.86, 0.63, -6.62], "O270": [-3.81, 2.06, -5.55], "Ga61": [-1.39, 2.35, -6.51], "O258": [-0.82, 5.45, -4.51], "Ga62": [-3.73, 0.59, -6.66], "O156": [-1.93, 4.03, -6.52], "Si192": [-5.17, 2.91, -5.27], "O137": [1.39, 4.55, -6.44], "Ga59": [-0.39, 5.15, -6.29], "O126": [-0.21, 2.58, -7.98], "Ga52": [1.63, 3.1, -8.09], "O125": [1.94, -5.51, -7.97], "Ga45": [-1.2, 2.47, -9.56]}}, "change of HSE06's formation energy in a cell of twice the area, eV": 0.35, "higher_forms_without_the_electronic_search": {"HSE06": [{"eV_higher": 0.05, "net_spin_moment_mu_B": 0, "new_bonds_angstrom": {"Ga61–O126": 1.9, "O147–Si166": 1.85, "Si179–O269": 1.75}, "broken_bonds_angstrom": {"Ga59–O126": 3.08, "Ga61–O157": 2.33, "Ga61–O270": 2.61}}], "r²SCAN": [{"eV_higher": 0.05, "net_spin_moment_mu_B": 0, "new_bonds_angstrom": {"Ga61–O126": 1.9, "O147–Si166": 1.85, "Si179–O269": 1.75}, "broken_bonds_angstrom": {"Ga59–O126": 3.09, "Ga61–O157": 2.34, "Ga61–O270": 2.58}}, {"eV_higher": 0.33, "net_spin_moment_mu_B": 0, "new_bonds_angstrom": {"Ga61–O126": 1.94, "Si179–O269": 1.73}, "broken_bonds_angstrom": {"Ga59–O126": 3.03, "Ga61–O270": 2.55}}, {"eV_higher": 0.5, "net_spin_moment_mu_B": 0, "new_bonds_angstrom": {"Si179–O269": 1.72}}]}}, {"charge": "+1", "formation_energy_eV": {"HSE06": 3.68, "HISS": 3.43, "r²SCAN": 4.66}, "in_HSE06": {"net_spin_moment_mu_B": 1, "atoms": [{"atom": "Si166", "bonds_angstrom": {"O218": 1.604, "O232": 1.626, "O208": 1.636}, "bond_angles_degrees": [105.6, 109.1, 111.1], "iao_charge": 1.4, "iao_charge_in_the_clean_stack": 1.83}, {"atom": "Si179", "bonds_angstrom": {"O243": 1.58, "O211": 1.6, "O214": 1.659, "O269": 1.741}, "bond_angles_degrees": [86.3, 102.0, 109.7, 111.6, 116.6, 126.6], "iao_charge": 1.82, "iao_charge_in_the_clean_stack": 1.83}], "distances_across_the_defect_angstrom": {"Si166–Si179": 3.7}, "new_bonds_angstrom": {"Si179–O269": 1.74}, "largest_move_of_a_host_atom_angstrom": {"within 5 Å": 1.0, "beyond": 0.53}, "hirshfeld_spins": {"Si166": 0.65}, "hyperfine_couplings_MHz": [{"atom": "Si166", "isotope": "Si-29", "isotropic": -1108.0, "principal_values": [-1223.6, -1050.5, -1050.0]}, {"atom": "O218", "isotope": "O-17", "isotropic": -85.8, "principal_values": [-100.5, -79.0, -78.0]}, {"atom": "O232", "isotope": "O-17", "isotropic": -70.8, "principal_values": [-94.6, -59.5, -58.3]}, {"atom": "O208", "isotope": "O-17", "isotropic": -47.4, "principal_values": [-74.9, -34.1, -33.1]}], "localised_orbitals": [{"eV": 1.78, "spin": "up", "filling": 1.0, "share_on_the_near_atoms": 0.97, "largest_shares": {"Si166": 0.6, "O208": 0.1, "O232": 0.1}}, {"eV": 5.1, "spin": "down", "filling": 0.0, "share_on_the_near_atoms": 0.78, "largest_shares": {"Si166": 0.45, "O208": 0.07, "O232": 0.07}}], "included_correction_for_periodic_images_eV": 0.21, "near_atoms_angstrom": {"Si166": [-0.8, 0.62, -0.9], "O232": [-0.39, 2.02, -0.18], "O214": [2.23, 1.01, 0.35], "O218": [-0.39, 0.62, -2.45], "O208": [-2.43, 0.47, -0.88], "Si179": [1.62, 0.83, 1.88], "O243": [0.89, -0.43, 2.47], "Si199": [0.0, 3.05, 1.01], "O272": [-0.22, -2.85, -1.47], "O213": [-2.54, 1.14, 1.62], "O211": [0.92, 2.25, 2.12], "Si177": [-3.26, 0.28, 0.49], "O264": [-1.56, -2.97, 1.46], "O277": [-3.34, -1.26, 0.91], "Si171": [0.96, -3.73, -0.82], "Si178": [0.18, 1.35, -3.75], "Si176": [0.14, -0.81, 3.92], "O269": [3.28, 0.85, 2.42]}}, "change of HSE06's formation energy in a cell of twice the area, eV": 0.03, "higher_forms_without_the_electronic_search": {"r²SCAN": [{"eV_higher": 0.08, "net_spin_moment_mu_B": 1, "new_bonds_angstrom": {"Si179–O269": 1.75}}, {"eV_higher": 0.42, "net_spin_moment_mu_B": 1, "new_bonds_angstrom": {"Si179–O232": 1.78}}, {"eV_higher": 0.48, "net_spin_moment_mu_B": 1, "new_bonds_angstrom": {"Si179–O232": 1.8}}, {"eV_higher": 0.54, "net_spin_moment_mu_B": 1}]}}, {"charge": "0", "formation_energy_eV": {"HSE06": 5.42, "HISS": 5.9, "r²SCAN": 5.6}, "in_HSE06": {"net_spin_moment_mu_B": 0, "atoms": [{"atom": "Si166", "bonds_angstrom": {"O218": 1.625, "O208": 1.63, "O232": 1.638, "Si179": 2.405}, "bond_angles_degrees": [91.2, 103.4, 107.7, 108.3, 122.0, 122.1], "iao_charge": 1.38, "iao_charge_in_the_clean_stack": 1.83}, {"atom": "Si179", "bonds_angstrom": {"O243": 1.628, "O214": 1.634, "O211": 1.645, "Si166": 2.405}, "bond_angles_degrees": [95.5, 101.1, 108.3, 109.0, 114.7, 124.0], "iao_charge": 1.38, "iao_charge_in_the_clean_stack": 1.83}], "distances_across_the_defect_angstrom": {"Si166–Si179": 2.41}, "new_bonds_angstrom": {"Si166–Si179": 2.41}, "largest_move_of_a_host_atom_angstrom": {"within 5 Å": 0.4, "beyond": 0.11}, "localised_orbitals": [{"eV": 0.46, "spin": "both", "filling": 1.0, "share_on_the_near_atoms": 0.9, "largest_shares": {"Si166": 0.24, "Si179": 0.24, "O232": 0.1, "O208": 0.07}}], "included_correction_for_periodic_images_eV": 0.0, "near_atoms_angstrom": {"Si166": [-0.69, 0.83, -0.76], "Si179": [0.88, 0.63, 1.05], "O208": [-2.16, 0.13, -0.71], "O218": [-0.24, 0.65, -2.31], "O243": [0.73, -0.43, 2.27], "O214": [2.39, 0.77, 0.45], "O232": [-0.88, 2.43, -0.46], "O211": [0.63, 2.15, 1.64], "O213": [-2.46, 1.16, 1.62], "Si177": [-3.16, 0.16, 0.56], "O272": [-0.21, -2.88, -1.44], "Si199": [-0.26, 3.23, 0.83], "O264": [-1.5, -3.03, 1.46], "O277": [-3.32, -1.34, 1.1], "Si176": [0.15, -0.77, 3.77], "Si178": [0.19, 1.36, -3.69], "Si171": [0.96, -3.79, -0.81]}}, "change of HSE06's formation energy in a cell of twice the area, eV": -0.04, "higher_forms_without_the_electronic_search": {"r²SCAN": [{"eV_higher": 2.9, "net_spin_moment_mu_B": 0, "new_bonds_angstrom": {"Si179–O269": 1.78}}]}}], "to_add_to_HSE06's_formation_energies_eV": {"with O from amorphous SiO₂ that is in equilibrium with the element Si": -4.29}, "agreement_of_the_functionals": {"formation_energies_of_one_sign": "2 of 3"}, "run_times": ["r²SCAN relaxation in our DFT code, 20 runs (279 to 280 atoms): 73 to 1,719 s each on 16 vCPUs (AMD EPYC, AMD EPYC 9755, Intel Xeon, Intel Xeon 6975P-C).", "search of the defect's forms with the learned potential PET-MAD, 2 runs (279 atoms): 176 to 299 s each on 16 vCPUs (AMD EPYC).", "r²SCAN single point with a search for lower states in our DFT code, 5 runs (279 to 280 atoms): 136 to 413 s each on 16 vCPUs (AMD EPYC, Intel Xeon 6975P-C).", "r²SCAN rough single points on the proposed forms in our DFT code, 2 runs (279 atoms): 130 to 132 s each on 16 vCPUs (AMD EPYC).", "relaxations with a learned potential, and not DFT, 6 runs (279 atoms): 7 to 15 s each on one shared H100.", "HSE06 relaxation in our DFT code, 4 runs (279 to 280 atoms): 521 to 1,165 s each on 16 vCPUs (AMD EPYC, Intel Xeon).", "HSE06 single point with a search for lower states in our DFT code (280 atoms): 974 s on 32 vCPUs (Intel Xeon).", "HSE06 relaxation in our DFT code (279 atoms): 546 s on 32 vCPUs (AMD EPYC).", "HSE06 single point with a search for lower states in our DFT code, 4 runs (279 atoms): 44 to 193 s each on one H100.", "HISS single point with a search for lower states in our DFT code, 3 runs (279 atoms): 53 to 63 s each on one H100.", "HISS single point with a search for lower states in our DFT code (280 atoms): 731 s on 32 vCPUs (AMD EPYC).", "TASK single point with a search for lower states in our DFT code, 3 runs (279 atoms): 13 to 18 s each on one H100.", "TASK single point with a search for lower states in our DFT code (280 atoms): 152 s on 16 vCPUs (AMD EPYC).", "r²SCAN relaxation in our DFT code (280 atoms): 15 s on one H100.", "HSE06 relaxation in our DFT code, 4 runs (559 to 560 atoms): 33 to 110 s each on one H100."]}